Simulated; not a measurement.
{"formula": "Pr5Tl3", "space_group": "I4/mcm", "property": "magnetic moments under pressure", "method": {"name": "r²SCAN, from cells of slightly less and more volume with the shape and atoms relaxed, at 0 K", "program": "our DFT code", "known_error": "In our tests of r²SCAN on three strongly magnetic metals, the net moment's fall with pressure was within 12% of the measured one in two of them, but three times too small in YFe₂, and in 29 crystals whose d ln m/d ln V was 1 or more, another meta-GGA found no magnetic order in half, and typically differed by a factor of two in the rest; none of those tests used our PAW files with 4f in the core."}, "notes": ["The values leave out spin–orbit coupling.", "The remaining notes are on the crystal's structure and ground state.", "Pr is calculated as trivalent, with its 4f electrons held in the core, so their moment and levels are left out. Its PAW file is pslibrary's, regenerated with an added f projector that was set by agreement with VASP.", "The ground state's values with spin–orbit coupling are our DFT code's without it, plus the changes that VASP finds in r²SCAN, since our DFT code can't add it with our PAW files that hold 4f electrons in the core."], "caution": "Some of these results are doubtful; see the notes after them.", "values": {"log_moment_slope_with_log_volume": 5.7, "hydrostatic_bulk_modulus_GPa": 45.3}, "structure": {"cell": {"a": 12.682, "c": 6.351}, "sites": [["Pr", "4b", 0, 0.5, 0.25], ["Pr", "16k", 0.0865, 0.2172, 0], ["Tl", "4a", 0, 0, 0.25], ["Tl", "8h", 0.1599, 0.6599, 0]], "relaxed_in": "r²SCAN", "starting_structure": "a calculated one from the Materials Project"}, "ground_state": {"method": "r²SCAN", "program": "our DFT code", "energy_above_hull_meV_per_atom": 0, "magnetic_order_without_4f_moments": "ferrimagnetic", "kind_of_order_is_decided_in_this_method": false}, "notes_on_the_results": {"notes": ["With 2% less and more volume (steps of 0.02 in ln V), and the shape and atoms relaxed, in the same magnetic order, the pressure changes by +0.95 and −0.86 GPa, which is a bulk modulus of 45.3 GPa. Each 1% of volume changes a by 0.24% and c by 0.52%.", "The integral of the spin density's size, which is 0.15 μB per atom, changes by −11.73% when squeezed and by +11.08% when stretched, so d ln m/d ln V is 5.70. The net moment changes by −0.068 and +0.062 μB per formula unit.", "In this method a strain lowers the structure's energy, so it is mechanically unstable, and these results are for it with its symmetry kept.", "The remaining notes are on the crystal's structure and ground state.", "The magnetic order is undecided, since the lowest states are too close to rank with confidence. DFT often gives a metal weak moments, outside its 4f shells, that the real one lacks, so this one's may not be real. In the real crystal, ordered 4f spins can induce such weak moments, and set their order."]}, "run_times": {"this_property": ["Our DFT code, r²SCAN relaxation in a fixed cell, 7 runs (16 atoms, 180 k-points, spin-polarised): from 57 s (2 steps) to 1.7 min (3 steps) on 16 vCPUs (AMD EPYC), summing to 9.6 min."]}}